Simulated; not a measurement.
{"formula": "SrNi(PO4)2", "space_group": "C2/m", "property": "electric field gradients and quadrupole couplings", "method": {"name": "r²SCAN+U (U = 2.4 eV on Ni)", "program": "our DFT code", "known_error": "In our tests on 74 crystals, none a known magnet or with a U, 83 quadrupole couplings lay typically 10% from the measured ones, but small ones can be far off, and in four salts with nearly degenerate d orbitals Fe's Mössbauer splittings were mostly 1.6 to 3 times too large."}, "notes": ["The gradients are for atoms at rest. Vzz is the tensor's principal value of largest size. A coupling is the size of eQVzz/h, for the isotope's tabulated quadrupole moment Q (Stone, IAEA, INDC(NDS)-0833, 2021). A site's number counts its element's sites in the structure's order.", "The gradient at Ni is less sure than the known error says. In our repeats of gradients over 0.3 × 10²¹ V/m² that passed our other checks, our DFT code's and VASP's sizes differed by over a quarter at 17 of 48 sites of Ni and 12 of 44 of Ir, against 4% of all others.", "The remaining notes are on the crystal's structure and ground state.", "In a compound of low-spin Fe, Co or Ni without moments, the gap in r²SCAN+U can be too wide as well as too narrow."], "caution": "Some of these results are doubtful; see the notes after them.", "values": {"sites": {"Sr": {"Vzz_1e21_V_per_m2": -8.84, "asymmetry": 0.12, "isotope": "87Sr", "quadrupole_coupling_size_MHz": 65.2, "highest_NQR_line_MHz": 10.9}, "Ni": {"Vzz_1e21_V_per_m2": 1.0, "asymmetry": 0.81, "isotope": "61Ni", "quadrupole_coupling_size_MHz": 3.93, "highest_NQR_line_MHz": 2.17}, "P": {"Vzz_1e21_V_per_m2": -2.49, "asymmetry": 0.23}, "O1": {"Vzz_1e21_V_per_m2": 13.8, "asymmetry": 0.73, "Vzz_axis": "at 30° to its shortest bond (to P)", "isotope": "17O", "quadrupole_coupling_size_MHz": 8.53, "highest_NQR_line_MHz": 2.36}, "O2": {"Vzz_1e21_V_per_m2": 7.47, "asymmetry": 0.21, "Vzz_axis": "towards a neighbouring P", "isotope": "17O", "quadrupole_coupling_size_MHz": 4.62, "highest_NQR_line_MHz": 1.37}, "O3": {"Vzz_1e21_V_per_m2": 12.4, "asymmetry": 0.82, "Vzz_axis": "at 32° to its shortest bond (to P)", "isotope": "17O", "quadrupole_coupling_size_MHz": 7.66, "highest_NQR_line_MHz": 2.09}}}, "structure": {"cell": {"a": 7.732, "b": 5.091, "c": 7.264, "beta": 94.49}, "sites": [["Sr", "2a", 0, 0, 0], ["Ni", "2c", 0, 0, 0.5], ["P", "4i", 0.3699, 0, 0.6989], ["O", "4i", 0.2366, 0, 0.5337], ["O", "4i", 0.3111, 0, 0.8927], ["O", "8j", 0.0118, 0.2512, 0.3124]], "relaxed_in": "r²SCAN+U (U = 2.4 eV on Ni)", "starting_structure": "a calculated one from the Alexandria database"}, "ground_state": {"method": "r²SCAN+U", "program": "our DFT code", "energy_above_hull_meV_per_atom": 136, "magnetic_order": "none"}, "notes_on_the_results": {"notes": ["By Löwdin's projections, O1's p orbital along the axis of Vzz holds 1.48 electrons, and the two across it 1.78 each on average; O2's p orbital along the axis of Vzz holds 1.56 electrons, and the two across it 1.74 each on average; O3's p orbital along the axis of Vzz holds 1.48 electrons, and the two across it 1.76 each on average. These counts move charge from anions to cations, so they compare only between sites with like neighbours, and to about 0.03 electron. In our tests such counts followed large changes of a gradient, but not always those of about 10%.", "Where the asymmetry is near 1, Vzz's sign and axis say little."]}, "run_times": {"this_property": ["Our DFT code, r²SCAN+U single point with electric field gradients (12 atoms, 288 k-points): 24 s on 4 vCPUs (AMD EPYC).", "Our DFT code, r²SCAN+U single point (12 atoms, 288 k-points): 31 s on 4 vCPUs (AMD EPYC).", "Together these used 3.7 vCPU-minutes."]}}